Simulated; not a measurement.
{"formula": "K6NpO6", "space_group": "R-3", "property": "relaxed structure and formation energy", "method": {"name": "r²SCAN", "program": "dft", "known_error": "On compounds of Pa to Cm in our tests, with or without rVV10, it missed over 50 measured formation enthalpies by 0.07 to 0.08 eV per atom and 147 volumes by 2.2% on average."}, "notes": ["A learned potential took the relaxation's first steps, and DFT finished it. No distortion of lower symmetry was looked for, except any that an order of spins or orbitals brings, so the crystal may be unstable against one.", "The values with spin–orbit coupling rest on a further run, with no atom moved and the spins started along c. All the others leave it out. With Pa to Cm we haven't tested the coupling's effect on the formation energy against measurement, and it can differ much between functionals and between programs.", "The hull is built from a list of measured and predicted phases of these elements, in the same method. Most of those were relaxed by a learned potential and then loosely by DFT, which in a few left the potential's cell as it was.", "In our tests the cohesive energies of Th to Cm missed by up to 1 eV per atom.", "The formation energy is relative to bcc K, α-Np and O₂ molecules.", "Our list of phases has no other structure of this formula, so none was compared.", "A partly filled 5f shell has several states in r²SCAN, and a calculation can end in one that is up to 0.1 eV per atom above the lowest, with another gap and another ranking of the magnetic orders.", "The moments on neptunium are the spins alone, without the orbital moment, which opposes the spin and is usually as large or larger. The real moments on neptunium, and their order, may be quite different, or they may vanish.", "Neptunium has no stable isotope, so this crystal is radioactive.", "With spin–orbit coupling a gap in r²SCAN is usually too narrow, so it needn't be nearer the real one than the gap without.", "r²SCAN can choose the wrong magnetic order, or give one to a crystal that really has none."], "caution": "Some of these results are doubtful; see the notes after them.", "structure": {"cell": {"a": 10.169, "c": 8.171}, "sites": [["K", "18f", 0.0477, 0.2601, 0.6628], ["Np", "3a", 0, 0, 0], ["O", "18f", 0.0371, 0.1842, 0.1483]], "relaxed_in": "r²SCAN", "before_relaxation": {"source": "a guess, made by putting other elements into another crystal's structure, and relaxing or resizing it with learned potentials", "space_group": "R-3", "cell": {"a": 9.889, "c": 8.879}, "sites": [["K", "18f", 0.0446, 0.2533, 0.6735], ["Np", "3a", 0, 0, 0], ["O", "18f", 0.0411, 0.189, 0.138]]}}, "values": {"formation_energy_eV_per_atom": -2.126, "energy_above_hull_meV_per_atom": 0, "cohesive_energy_eV_per_atom": 4.17, "band_gap_eV": 2.24, "gap_is_direct": true, "least_direct_gap_eV": 2.24, "density_g_per_cm3": 3.86, "volume_Å3_per_atom": 18.76, "magnetic_order": "ferromagnetic", "kind_of_order_is_decided_in_this_method": false, "net_moment_μB_per_formula_unit": 1.0, "formation_energy_with_spin_orbit_eV_per_atom": -2.148, "band_gap_with_spin_orbit_eV": 1.93, "dimensions_of_bonding": 3, "is_polar": false, "nearest_neighbours_Å": {"Np–O": 2.1, "K–O": 2.62}, "neighbours": {"K": "5 O at 2.62 to 2.98 Å", "Np": "6 O at 2.10 Å [NpO₆ octahedron]", "O": "1 Np at 2.10 Å and 5 K at 2.62 to 2.98 Å"}, "shortest_distances_of_other_pairs_Å": {"K–K": 3.3, "K–Np": 3.68}, "lowest_mixture_of_other_formulas": [{"formula": "K4NpO5", "space_group": "P-1", "share_of_atoms": 0.769, "formation_energy_eV_per_atom": -2.373, "structure_is_by_analogy": true}, {"formula": "K2O", "space_group": "Fm-3m", "share_of_atoms": 0.231, "formation_energy_eV_per_atom": -1.167, "structure_is_from": "the Materials Project"}], "energy_above_that_mixture_meV_per_atom": -31}, "notes_on_the_results": {"notes": ["Another state ties with parallel spins, which are shown by convention.", "The lowest orders that were compared lie within 1 meV per magnetic atom of each other, so in this method the crystal would order only below about 10 K, if at all, unless other pairs of spins couple more strongly.", "The magnetic order is undecided, since the lowest states are too close to rank with confidence.", "The band gap is direct, at the zone-boundary point k = (0.5, 0, 0.5). Both edges of the gap belong to the majority spin. The valence bands are as high at Γ, to within 0.01 eV. r²SCAN puts the filled 5f levels of neptunium too high and the empty ones too low, so the real gap may be much wider than r²SCAN's, as it was by 1.5 to 2 eV in our tests of three dioxides. Here k is in the reciprocal axes of the conventional cell."]}, "run_times": {"relaxation_and_ground_state": ["The learned potential PET-OMat, first guess at the structure, which DFT may not use (13 atoms): 11 s on 4 vCPUs (AMD EPYC).", "r²SCAN single point, 4 runs (13 atoms): from 9 s (54 k-points, light settings) to 32 s (54 k-points, spin-polarised) on 4 vCPUs, summing to 69 s.", "r²SCAN single point, 18 runs (spin-polarised): from 5 s (26 atoms, 3×3×3 k-mesh, light settings) to 59 s (26 atoms, 32 k-points, light settings) on 16 vCPUs, summing to 6.5 min.", "r²SCAN relaxation, 4 runs (spin-polarised): from 10 s (13 atoms, 54 k-points, 2 steps) to 97 s (26 atoms, 24 k-points, 7 steps) on 16 vCPUs, summing to 3.1 min.", "r²SCAN single point with band energies, 2 runs (13 atoms, 6×6×6 k-mesh, spin-polarised): 14 s (bands at 52 k-points) and 16 s (bands at 42 k-points) on 16 vCPUs (AMD EPYC).", "r²SCAN single point with band energies (13 atoms, 3×3×3 k-mesh, bands at 13 k-points, spin-polarised): 14 s on 4 vCPUs (AMD EPYC).", "r²SCAN+SOC single point with band energies, 2 runs (13 atoms, 3×3×3 k-mesh): 63 s (bands at 13 k-points) and 93 s (with a search for the band edges over many further k-points) on 16 vCPUs.", "Together these used 3.5 vCPU-hours."]}}